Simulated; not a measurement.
{"material": "amorphous Si₈₇Al₁₃ oxynitride with 61% N", "family": "silicate glasses and oxynitrides", "design": {"base": "Si", "second": "Al", "second_percent": 13, "third": null, "third_percent": 0, "fourth": null, "fourth_percent": 0, "nitrogen": 61}, "nominal_atomic_percent": {"Al": 5.24, "N": 36.43, "O": 23.29, "Si": 35.04}, "method": "One cell of this glass, which learned potentials quenched from the melt and DFT then relaxed. One cell's values scatter about the glass's. Springs kept the hot anions from pairing. So fast a quench leaves more disorder than a real glass has, and the composition may really crystallise or unmix. VASP then calculated the cells in r²SCAN+rVV10 at one k-point, without spin. A cell counts as relaxed if no force is over 0.15 eV/Å. A learned potential proposes how the ions follow a strain or a field, and directions in which it slides are pinned. That can leave one cell's modulus a fifth too high. The moduli are Voigt's averages, an upper bound. Neighbours are counted within 1.32 times the cation's usual distance to its three nearest anions, and their means are over the cations. The mean bond length averages each kind of bond's median. The formation energy is from the elements' crystals and molecules, whose runs had their own cutoff and k-meshes, with no correction. The electrons' responses are plain r²SCAN's. The spectrum is of independent electrons on a finer mesh, with the empty bands raised by HSE06's shift. Tauc's line is fitted where α is 30,000 to 200,000 per cm, and no gap is given where it ends well below the cells' lowest transitions. The index is at 633 nm, from ε∞ in a finite field, with that spectrum's dispersion.", "check_against_measurements": {"summary": "Against measurements on dense films and bulk glasses of oxides and oxynitrides, this method's mean error, and its root-mean-square error in a change, were: density 1% low and 5% (45 cases); Young's modulus 18% low and 21% (29 cases); index 1% high and 3% (34 cases); dielectric constant κ 3% low and 37% (76 cases); Tauc gap 13% low and 23% (31 cases, and 1 with no value). Over amorphous materials of all sorts, they were 1% high and 2% for 50 bond lengths, and 1% high and 13% for 53 coordination numbers. No formation energy or thermal conductivity was compared.", "properties": {"density": {"bar": "met", "least_change_taken_as_resolved": "12%"}, "Young's modulus": {"bar": "missed, with an error in a change of 21% (23% among films), against a bar of 11% and 64% for predicting no change", "least_change_taken_as_resolved": "26%"}, "refractive index": {"bar": "missed, with an error in a change of 4.1% among films, against a bar of 3.5% and 19% for predicting no change", "least_change_taken_as_resolved": "7%"}, "dielectric constant κ": {"bar": "missed, with an error in a change of 37% (45% among films), against a bar of 15% and 90% for predicting no change", "least_change_taken_as_resolved": "45%"}, "Tauc gap": {"bar": "missed, with an error in a change of 23%, against a bar of 9% and 39% for predicting no change", "least_change_taken_as_resolved": "26%"}, "mean bond length": {"bar": "missed, with an error in a change of 2.7% among films, against a bar of 2% and 22% for predicting no change", "least_change_taken_as_resolved": "4%"}, "mean coordination number": {"bar": "missed, with an error in a change of 13% (15% among films), against a bar of 10% and 69% for predicting no change", "least_change_taken_as_resolved": "17%"}}}, "atoms_in_the_cell": {"Al": 6, "N": 38, "O": 24, "Si": 36}, "density_g_per_cm3": 2.911, "youngs_modulus_gpa": 178.311, "mean_coordination": 4.024, "mean_bond_length_angstrom": 1.726, "formation_energy_ev_per_atom": -1.736, "bulk_modulus_gpa": 115.573, "shear_modulus_gpa": 71.734, "failures": [], "structure_from_the_learned_potential": {"cubic_cell_side_angstrom": 10.621, "positions_angstrom": {"Al": [[3.741, 8.244, 0.858], [0.275, 7.186, 6.415], [3.886, 1.412, 7.413], [2.507, 5.063, 7.425], [4.346, 10.155, 4.601], [9.197, 2.945, 2.23]], "N": [[6.151, 4.008, 4.833], [3.423, 5.669, 8.944], [9.159, 3.839, 3.913], [6.429, 6.635, 8.967], [3.316, 1.972, 1.847], [8.488, 3.114, 6.655], [5.294, 4.198, 2.141], [7.502, 10.207, 2.274], [3.317, 9.98, 2.97], [5.9, 2.623, 7.121], [1.102, 5.795, 10.561], [4.685, 0.14, 8.556], [9.664, 6.723, 5.012], [0.906, 10.24, 9.359], [3.213, 8.877, 5.182], [9.333, 5.722, 9.916], [7.252, 1.495, 4.702], [4.439, 0.986, 5.708], [0.34, 7.386, 8.257], [7.315, 4.015, 9.383], [0.303, 9.054, 6.479], [2.819, 4.032, 0.826], [7.258, 1.595, 9.136], [2.567, 8.881, 7.832], [4.736, 7.888, 7.322], [8.663, 9.123, 8.401], [8.623, 9.521, 5.034], [6.735, 9.806, 10.199], [1.05, 2.346, 2.961], [0.932, 5.009, 3.941], [4.245, 6.343, 0.571], [0.732, 10.055, 3.989], [7.368, 7.715, 6.289], [9.469, 1.187, 2.673], [6.863, 10.597, 7.084], [9.672, 6.169, 2.134], [2.182, 6.491, 6.089], [7.135, 6.038, 0.913]], "O": [[5.321, 8.526, 1.585], [6.048, 9.814, 4.42], [10.438, 1.994, 8.258], [0.555, 3.051, 5.771], [7.836, 2.255, 1.109], [5.694, 5.485, 6.78], [0.918, 10.588, 1.469], [7.841, 7.597, 3.246], [2.363, 1.72, 8.156], [3.628, 5.143, 4.197], [9.96, 0.921, 5.889], [1.203, 2.03, 10.58], [1.97, 8.276, 0.636], [0.831, 4.841, 7.991], [3.625, 3.881, 6.643], [5.605, 6.35, 3.168], [9.158, 0.025, 0.097], [4.353, 8.295, 9.762], [5.315, 0.516, 1.5], [5.289, 2.764, 0.019], [10.275, 3.798, 1.178], [3.196, 10.329, 0.325], [1.962, 7.405, 3.471], [8.648, 8.207, 0.597]], "Si": [[8.296, 7.758, 4.818], [2.266, 6.043, 4.372], [7.923, 9.284, 6.936], [4.724, 6.678, 9.445], [4.109, 9.197, 8.4], [7.426, 10.513, 3.99], [2.76, 5.434, 10.539], [0.239, 5.959, 9.055], [8.393, 9.332, 10.003], [10.307, 10.061, 5.349], [8.279, 7.102, 1.733], [9.95, 5.628, 3.745], [5.178, 4.854, 3.705], [7.376, 2.911, 8.01], [1.834, 2.703, 1.327], [3.728, 0.384, 1.731], [6.091, 1.136, 6.023], [10.279, 5.365, 0.725], [1.098, 1.358, 9.083], [7.6, 5.656, 9.858], [4.287, 3.208, 1.229], [0.489, 3.393, 4.194], [6.192, 9.807, 1.213], [6.171, 6.953, 7.25], [0.446, 0.669, 2.835], [2.205, 9.037, 3.853], [0.883, 8.999, 8.103], [6.883, 2.677, 10.38], [3.163, 7.935, 6.524], [6.385, 0.173, 8.789], [7.757, 3.152, 4.979], [5.22, 4.006, 6.349], [1.611, 9.795, 0.244], [10.05, 2.303, 6.724], [5.579, 5.851, 1.595], [8.524, 0.609, 1.435]]}}, "structure_relaxed_by_dft": {"cubic_cell_side_angstrom": 10.602, "positions_angstrom": {"Al": [[3.73, 8.248, 0.832], [0.27, 7.167, 6.39], [3.87, 1.441, 7.386], [2.489, 5.029, 7.412], [4.329, 10.138, 4.591], [9.212, 2.946, 2.231]], "N": [[6.143, 3.994, 4.819], [3.407, 5.656, 8.916], [9.151, 3.837, 3.917], [6.425, 6.63, 8.945], [3.286, 1.963, 1.799], [8.472, 3.11, 6.639], [5.274, 4.199, 2.133], [7.496, 10.18, 2.271], [3.307, 9.966, 2.979], [5.885, 2.607, 7.101], [1.107, 5.802, 10.535], [4.663, 0.16, 8.536], [9.644, 6.708, 5.006], [0.9, 10.217, 9.347], [3.214, 8.839, 5.171], [9.32, 5.703, 9.911], [7.238, 1.488, 4.691], [4.416, 0.99, 5.689], [0.333, 7.356, 8.229], [7.303, 4.02, 9.363], [0.3, 9.037, 6.461], [2.805, 4.045, 0.83], [7.243, 1.601, 9.124], [2.554, 8.853, 7.822], [4.718, 7.847, 7.323], [8.669, 9.116, 8.388], [8.603, 9.506, 5.02], [6.722, 9.788, 10.181], [1.073, 2.339, 2.979], [0.934, 4.999, 3.931], [4.238, 6.337, 0.554], [0.726, 10.021, 3.975], [7.362, 7.703, 6.279], [9.469, 1.188, 2.667], [6.846, 10.577, 7.076], [9.655, 6.153, 2.133], [2.161, 6.464, 6.08], [7.122, 6.037, 0.913]], "O": [[5.304, 8.506, 1.586], [6.028, 9.795, 4.418], [10.392, 1.972, 8.246], [0.57, 3.05, 5.78], [7.835, 2.277, 1.116], [5.684, 5.467, 6.767], [0.941, 10.588, 1.463], [7.823, 7.584, 3.239], [2.34, 1.716, 8.13], [3.622, 5.128, 4.202], [9.941, 0.929, 5.857], [1.185, 2.039, 10.546], [1.952, 8.244, 0.641], [0.823, 4.8, 7.991], [3.616, 3.854, 6.638], [5.591, 6.346, 3.175], [9.145, 0.04, 0.096], [4.351, 8.291, 9.733], [5.308, 0.518, 1.517], [5.28, 2.772, 0.016], [10.341, 3.792, 1.209], [3.211, 10.257, 0.339], [1.959, 7.381, 3.459], [8.654, 8.197, 0.595]], "Si": [[8.282, 7.746, 4.806], [2.259, 6.023, 4.365], [7.914, 9.275, 6.931], [4.711, 6.675, 9.391], [4.094, 9.198, 8.376], [7.407, 10.493, 3.982], [2.761, 5.437, 10.516], [0.234, 5.935, 9.039], [8.383, 9.325, 9.987], [10.285, 10.044, 5.333], [8.271, 7.092, 1.728], [9.929, 5.608, 3.744], [5.168, 4.841, 3.699], [7.358, 2.911, 7.996], [1.798, 2.727, 1.315], [3.718, 0.384, 1.737], [6.07, 1.123, 6.004], [10.285, 5.362, 0.732], [1.079, 1.352, 9.066], [7.588, 5.656, 9.845], [4.268, 3.204, 1.222], [0.514, 3.384, 4.203], [6.181, 9.788, 1.216], [6.171, 6.934, 7.234], [0.464, 0.671, 2.835], [2.197, 9.01, 3.846], [0.866, 8.974, 8.088], [6.877, 2.686, 10.364], [3.146, 7.906, 6.513], [6.365, 0.181, 8.781], [7.743, 3.142, 4.968], [5.213, 3.987, 6.33], [1.605, 9.767, 0.245], [10.026, 2.302, 6.713], [5.562, 5.86, 1.592], [8.515, 0.614, 1.443]]}}, "run_times": ["melt and quench on the learned potential PET-MAD-S 1.6 (with VASP's single points, to correct its pressure), 6 runs (102 to 104 atoms): 5,187 to 6,943 s each on 4 vCPUs (AMD EPYC).", "r²SCAN+rVV10 relaxation in VASP, 6 runs (102 to 104 atoms): 183 to 395 s each on 16 vCPUs (AMD EPYC, Intel Xeon).", "r²SCAN response to a field in VASP, 4 runs (102 to 104 atoms): 465 to 805 s each on 16 vCPUs (AMD EPYC, Intel Xeon).", "r²SCAN+rVV10 force constants in VASP, 4 runs (102 to 104 atoms): 403 to 476 s each on 16 vCPUs (AMD EPYC, Intel Xeon).", "r²SCAN+rVV10 elastic constants in VASP, 6 runs (102 to 104 atoms): 432 to 779 s each on 16 vCPUs (AMD EPYC, Intel Xeon).", "HSE06 levels in VASP, 4 runs (102 to 104 atoms): 82 to 125 s each on 16 vCPUs (AMD EPYC, Intel Xeon).", "r²SCAN optical spectrum in VASP, 4 runs (102 to 104 atoms): 341 to 553 s each on 16 vCPUs (AMD EPYC, Intel Xeon)."]}